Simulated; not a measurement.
{"formula": "Tl3BO3", "space_group": "P6_3/m", "property": "effective masses", "method": {"name": "r²SCAN without spin–orbit coupling or phonons, as the bare bands' conductivity masses, averaged over each edge's carriers at 300 K", "program": "The DFT code and BoltzTraP2 26.3.1", "known_error": "In our tests against HSE06 with spin–orbit coupling, r²SCAN's mean masses were 8% off for the electrons of 12 semiconductors and 13% off for the holes of nine, which were mostly too light."}, "notes": ["A carrier's mass is the harmonic mean over directions.", "The distance to the next band is the least at one k-point, among the states within 0.1 eV of the edge.", "Spin–orbit coupling on its heavy atoms can change the masses markedly.", "Coordinates of k are in the reciprocal axes of the conventional cell.", "The remaining notes are on the crystal's structure and ground state.", "The gap in r²SCAN is typically 20 to 30% too narrow, by our tests."], "structure": {"cell": {"a": 9.317, "c": 3.737}, "sites": [["Tl", "6h", 0.3567, 0.0588, 0.25], ["B", "2c", "1/3", "2/3", 0.25], ["O", "6h", 0.1621, 0.5906, 0.25]], "relaxed_in": "r²SCAN", "starting_structure": "a measured one from the Crystallography Open Database"}, "values": {"electron_mass_mₑ": 0.39, "electron_masses_by_direction_mₑ": {"in the ab plane": 0.35, "along c": 0.49}, "electron_density_of_states_mass_mₑ": 0.39, "effective_density_of_conduction_states_at_300_K_per_cm3": 6.1e+18, "conduction_bottom_at": "Γ", "distance_to_the_next_conduction_band_eV": 0.19, "hole_mass_mₑ": 1.3, "hole_masses_by_direction_mₑ": {"in the ab plane": 1.4, "along c": 1.2}, "hole_density_of_states_mass_mₑ": 2.7, "effective_density_of_valence_states_at_300_K_per_cm3": 1.1e+20, "valence_top_at": "near k = (0, 0, 0.18)", "distance_to_the_next_valence_band_eV": 0.92}, "ground_state": {"method": "r²SCAN", "program": "dft", "energy_above_hull_meV_per_atom": 0, "magnetic_order": "none"}, "run_times": {"this_property": ["r²SCAN single point with band energies, 2 runs (14 atoms, 54 k-points): 7 s (bands at 1 k-point) and 12 s (bands at 30 k-points) on 4 vCPUs (AMD EPYC).", "r²SCAN single point with band energies, 4 runs (14 atoms, 54 k-points): from 9 s (bands at 193 k-points) to 12 s (bands at 320 k-points) on 16 vCPUs (AMD EPYC), summing to 40 s.", "BoltzTraP2, band interpolation and Boltzmann transport (14 atoms, 3 bands, 447 irreducible k-points): 3 s on 4 vCPUs (AMD EPYC).", "Together these used 12 vCPU-minutes."]}}